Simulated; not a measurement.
{"formula": "C2H7N5O4", "space_group": "P2_1/c", "property": "Bader charges", "method": {"name": "r²SCAN+rVV10, with Bader's analysis of the density", "program": "our DFT code", "known_error": "In our tests on over 100 crystals, our DFT code's and VASP's mean charges of an element differed by 0.01 e in the median, and by about 0.3 e at most, in perchlorates, where our DFT code's match a calculation with all the electrons."}, "notes": ["Sites are numbered by element in the order of the structure's list, and are given only where an element's atoms differ by 0.05 e or more.", "A Bader charge is not an oxidation state: in a salt it's usually smaller, and in an alloy it also counts how the atoms share the space.", "Our own script averages the atoms' charges, and gives any maximum of the density on a bond between two like atoms of a non-metal or metalloid to those atoms.", "The remaining notes are on the crystal's structure and ground state.", "In a crystal of molecules, the gap in r²SCAN+rVV10 was typically 35 to 45% narrower than by G₀W₀ in our tests."], "structure": {"cell": {"a": 3.397, "b": 17.121, "c": 10.598, "beta": 91.15}, "sites": [["C", "4e", 0.0202, 0.196, 0.0187], ["C", "4e", 0.3423, 0.0028, 0.6501], ["H", "4e", 0.0667, 0.5842, 0.5374], ["H", "4e", 0.1522, 0.199, 0.6023], ["H", "4e", 0.1988, 0.7155, 0.0881], ["H", "4e", 0.1858, 0.0949, 0.1073], ["H", "4e", 0.2571, 0.6903, 0.6518], ["H", "4e", 0.1875, 0.0337, 0.5759], ["H", "4e", 0.2724, 0.2191, 0.1897], ["O", "4e", 0.2062, 0.6066, 0.0451], ["O", "4e", 0.3222, 0.5176, 0.6607], ["O", "4e", 0.4356, 0.1188, 0.7393], ["O", "4e", 0.4753, 0.1185, 0.2752], ["N", "4e", 0.0581, 0.1192, 0.0295], ["N", "4e", 0.1307, 0.7267, 0.587], ["N", "4e", 0.1353, 0.2426, 0.1135], ["N", "4e", 0.3632, 0.5766, 0.1428], ["N", "4e", 0.5074, 0.5463, 0.7524]], "relaxed_in": "r²SCAN+rVV10", "starting_structure": "a measured one from the Crystallography Open Database"}, "values": {"mean_charges_e": {"C": 1.36, "H": 0.45, "O": -0.57, "N": -0.72}, "charges_of_unlike_sites_e": {"C1": 1.85, "C2": 0.88, "H1": 0.5, "H2": 0.49, "H3": 0.5, "H4": 0.51, "H5": 0.5, "H6": 0.19, "H7": 0.48, "N1": -1.33, "N2": -1.33, "N3": -1.3, "N4": 0.16, "N5": 0.17}, "mean_basin_volumes_Å3": {"C": 6.0, "H": 3.0, "O": 15.0, "N": 12.2}}, "ground_state": {"method": "r²SCAN+rVV10", "program": "our DFT code", "energy_above_hull_meV_per_atom": 412, "magnetic_order": "none"}, "run_times": {"this_property": ["Our DFT code, r²SCAN+rVV10 single point with Bader charges (72 atoms, 72 k-points): 48 s on 16 vCPUs (Intel Xeon)."]}}